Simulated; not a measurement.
{"formula": "C24H40O2", "space_group": "P-1", "property": "refractive index and optical absorption", "method": {"name": "r²SCAN+rVV10 by independent particles, moved to HSE06's gap, without excitons, local fields, phonons or spin–orbit coupling", "program": "dft", "known_error": "In our tests on three crystals of molecules or rare-gas atoms the refractive index was 6 to 9% too high, partly because their relaxed cells are denser than the measured ones."}, "notes": ["Local fields, which are strong in a molecule or a molecular ion, would lower the index most along its bonds, and can halve the birefringence, though they hardly changed a carbonate's.", "The onsets rest on HSE06's gap, which is too narrow in such crystals, and leave out excitons, which lower a real edge and so take back much of that error, or reverse it. In our two tests, that gap lay 0.3 and 0.4 eV above the measured edge of absorption.", "Coordinates of k are in the reciprocal axes of the conventional cell.", "The remaining notes are on the crystal's structure and ground state.", "In a crystal of molecules, the gap in r²SCAN+rVV10 was typically 35 to 45% narrower than by G₀W₀ in our tests."], "structure": {"cell": {"a": 5.653, "b": 9.125, "c": 10.093, "alpha": 97.13, "beta": 96.29, "gamma": 100.02}, "sites": [["C", "2i", 0.0115, 0.2793, 0.1384], ["C", "2i", 0.0634, 0.5695, 0.8863], ["C", "2i", 0.0834, 0.8613, 0.3873], ["C", "2i", 0.1187, 0.4755, 0.7575], ["C", "2i", 0.1145, 0.6335, 0.2333], ["C", "2i", 0.1278, 0.2128, 0.0204], ["C", "2i", 0.1326, 0.5635, 0.1104], ["C", "2i", 0.2147, 0.8311, 0.8425], ["C", "2i", 0.199, 0.3002, 0.2644], ["C", "2i", 0.2551, 0.7646, 0.3303], ["C", "2i", 0.3871, 0.7047, 0.4475], ["C", "2i", 0.4409, 0.8604, 0.2616], ["H", "2i", 0.0134, 0.0919, 0.6919], ["H", "2i", -0.0005, 0.1802, 0.9284], ["H", "2i", 0.051, 0.204, 0.5621], ["H", "2i", 0.1351, 0.5314, 0.6682], ["H", "2i", 0.1351, 0.3472, 0.3557], ["H", "2i", 0.1674, 0.9397, 0.8284], ["H", "2i", 0.1861, 0.9549, 0.461], ["H", "2i", 0.1917, 0.1121, 0.0459], ["H", "2i", 0.2804, 0.4278, 0.7806], ["H", "2i", 0.2382, 0.1899, 0.2798], ["H", "2i", 0.2935, 0.7906, 0.754], ["H", "2i", 0.2838, 0.2921, 0.0005], ["H", "2i", 0.2584, 0.6337, 0.497], ["H", "2i", 0.3533, 0.8487, 0.9301], ["H", "2i", 0.3687, 0.3722, 0.2525], ["H", "2i", 0.3532, 0.9118, 0.1824], ["H", "2i", 0.439, 0.2067, 0.7842], ["H", "2i", 0.4853, 0.7982, 0.5228], ["H", "2i", 0.4477, 0.0491, 0.6647], ["H", "2i", 0.5165, 0.6377, 0.4124], ["O", "2i", 0.2507, 0.5967, 1.0046]], "relaxed_in": "r²SCAN+rVV10", "starting_structure": "a measured one from the Crystallography Open Database"}, "values": {"refractive_index_at_long_wavelengths": 1.64, "electronic_permittivity": 2.68, "refractive_index_at_589_nm": 1.65, "refractive_index_at_589_nm_by_polarisation": {"at 41° from a": 1.6, "at 49° from b": 1.63, "at 25° from c": 1.73}, "birefringence_at_long_wavelengths": 0.111, "birefringence_at_589_nm": 0.125, "abbe_number": 49, "onset_of_direct_absorption_at_1_per_μm_eV": 5.42, "onset_above_band_gap_eV": 0.0, "onset_of_direct_absorption_at_10_per_μm_eV": 5.42, "direct_absorption_at_589_nm_per_μm": 0, "efficiency_of_an_ideal_solar_cell_0.5_μm_thick_by_direct_absorption_percent": 0.0}, "ground_state": {"method": "r²SCAN+rVV10", "program": "dft", "energy_above_hull_meV_per_atom": 135, "magnetic_order": "none"}, "notes_on_the_results": {"notes": ["Every transition is moved up by 1.01 eV, which makes the least direct gap 5.42 eV, as in HSE06. That is also its band gap.", "The transition across r²SCAN+rVV10's least direct gap, at the zone-boundary point k = (0.5, 0, −0.5), is allowed: its Kane energy 2|p|²/m is 1.57 eV, as a mean over polarisations.", "Some polarisation reaches 1 per μm at 5.42 eV, and at 6.50 eV all of them do, a spread of 1.08 eV. The first polarisation lies at 32° from c and the last at 43° from a, 80° apart.", "Up to 12 eV, the mean ε₂, smoothed by 0.1 eV, has peaks of 2.0 at 5.5 eV, 0.85 at 6.4 eV and 0.52 at 8.0 eV.", "The remaining notes are on the crystal's structure and ground state.", "Its volume ends 6% smaller than in the measured structure from which it began. The calculation leaves out thermal and zero-point expansion."]}, "run_times": {"this_property": ["HSE06 single point with band energies (66 atoms, 12 k-points, bands at 5 k-points): 26 s on 16 vCPUs (AMD EPYC).", "r²SCAN+rVV10 single point with independent-particle optics (66 atoms, 36 k-points, 18-point k-mesh for the optics, 212 bands, k·p interpolation between the k-points): 31 s on 16 vCPUs (AMD EPYC).", "r²SCAN+rVV10 single point with independent-particle optics (66 atoms, 36 k-points, 1 k-point for the optics, 92 empty bands): 28 s on 16 vCPUs (AMD EPYC).", "Together these used 23 vCPU-minutes."]}}